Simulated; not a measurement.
{"formula": "Nb4Ir5Ga", "space_group": "Pmmm", "property": "Bader charges", "method": {"name": "r²SCAN, with Bader's analysis of the density", "program": "our DFT code", "known_error": "In our tests on over 100 crystals, our DFT code's and VASP's mean charges of an element differed by 0.01 e in the median, and by about 0.3 e at most, in perchlorates, where our DFT code's match a calculation with all the electrons."}, "notes": ["Sites are numbered by element in the order of the structure's list, and are given only where an element's atoms differ by 0.05 e or more.", "A Bader charge is not an oxidation state: in a salt it's usually smaller, and in an alloy it also counts how the atoms share the space.", "Our own script averages the atoms' charges, and gives any maximum of the density on a bond between two like atoms of a non-metal or metalloid to those atoms.", "Electrons between the atoms, as in an electride, count as an atom's unless the density has a maximum there.", "The values leave out spin–orbit coupling."], "values": {"mean_charges_e": {"Nb": 1.28, "Ir": -1.14, "Ga": 0.57}, "charges_of_unlike_sites_e": {"Nb1": 1.22, "Nb2": 1.33, "Ir1": -1.24, "Ir2": -1.24, "Ir3": -0.98}, "mean_basin_volumes_Å3": {"Nb": 12.5, "Ir": 18.8, "Ga": 11.6}}, "structure": {"cell": {"a": 2.864, "b": 3.8, "c": 14.291}, "sites": [["Nb", "2q", 0, 0, 0.0982], ["Nb", "2q", 0, 0, 0.3024], ["Ir", "1f", 0.5, 0.5, 0], ["Ir", "2t", 0.5, 0.5, 0.2011], ["Ir", "2t", 0.5, 0.5, 0.4043], ["Ga", "1c", 0, 0, 0.5]], "relaxed_in": "r²SCAN", "starting_structure": "a calculated one from the Alexandria database"}, "ground_state": {"method": "r²SCAN", "program": "our DFT code", "energy_above_hull_meV_per_atom": 69, "magnetic_order": "none"}, "run_times": {"this_property": ["Our DFT code, r²SCAN single point with Bader charges (10 atoms, 588 k-points): 30 s on 4 vCPUs (AMD EPYC)."]}}